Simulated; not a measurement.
{"formula": "Zn2Ti3O8", "space_group": "R-3m", "property": "orbital make-up of the electronic states", "method": {"name": "r²SCAN, with Löwdin's projections of the states", "program": "our DFT code", "known_error": "In our tests on 61 crystals, our DFT code and VASP agreed within 0.05 eV on a centre and 1 point on a share nine times in ten, but another choice of orbitals often changes a share by 10 to 60% of itself, and typically moves a centre by 0.1 eV, or by 0.3 for an early metal's d and 0.7 for a metal's p."}, "notes": ["Our DFT code projects the states on free atoms' orbitals, made orthogonal by Löwdin's method, and our own script averages over energy, so counts and shares are approximate.", "A shell's centre is the mean energy of the middle 80% of its filled states, over all its element's atoms, and its marks are the means around their 10% and 90% points. Its count includes its share of the bonds, so a formally empty shell has one too.", "What a shell has below the lowest energy that is counted, as in the 2s bands of N, O and F, is left out, so its count can be short.", "In our tests against measurement (in arXiv:1505.05245 and arXiv:2007.11150), r²SCAN put the d states of Zn and Cd 1.6 to 3.2 eV too high.", "Energies are from the valence-band top, and states are counted down to −12 eV, or −17 for Zn 3d. A shell may have gaps between its marks, so its centre is a mean and needn't be a level. Weight in a distant band can pull a mark far out, and the centre too.", "The shares of the highest filled and the lowest empty state are means over any states that are degenerate with them. Those within 0.3 eV can differ, since a flatter band nearby can outweigh that state.", "The rest of the states lies in shells that aren't named, such as most elements' outer s, or in no orbital, as between the atoms. Most metals' empty p shells aren't projected on, so their neighbours' counts and shares take in part of that weight.", "The remaining notes are on the crystal's structure and ground state.", "The gap in r²SCAN is typically 20 to 30% too narrow, by our tests."], "values": {"filled_shells": {"Zn 3d": {"electrons_per_atom": 9.9, "centre_eV": -4.64, "lower_mark_eV": -5.5, "upper_mark_eV": -2.2}, "Ti 3d": {"electrons_per_atom": 1.9, "centre_eV": -3.46, "lower_mark_eV": -5.4, "upper_mark_eV": -1.4}, "O 2p": {"electrons_per_atom": 5.0, "centre_eV": -2.76, "lower_mark_eV": -5.3, "upper_mark_eV": -0.6}}, "shares_within_0.3_eV_of_the_valence_band_top_percent": {"O 2p": 92, "Zn 3d": 4, "Ti 3d": 2, "the rest": 1}, "shares_within_0.3_eV_of_the_conduction_band_bottom_percent": {"Ti 3d": 80, "O 2p": 11, "the rest": 9}, "shares_of_the_highest_filled_state_percent": {"O 2p": 94, "Zn 3d": 4, "the rest": 1}, "shares_of_the_lowest_empty_state_percent": {"Ti 3d": 71, "O 2p": 7, "the rest": 22}}, "structure": {"cell": {"a": 5.96, "c": 14.121}, "sites": [["Zn", "6c", 0, 0, 0.3852], ["Ti", "9d", 0.5, 0, 0.5], ["O", "6c", 0, 0, 0.2435], ["O", "18h", 0.1554, 0.8446, 0.0969]], "relaxed_in": "r²SCAN", "starting_structure": "a calculated one from the Materials Project"}, "ground_state": {"method": "r²SCAN", "program": "our DFT code", "energy_above_hull_meV_per_atom": 92, "magnetic_order": "none"}, "notes_on_the_results": {"notes": ["The remaining notes are on the crystal's structure and ground state.", "The crystal lies 92 meV per atom above another structure of this formula, one from the Materials Project in space group P4_332."]}, "run_times": {"this_property": ["Our DFT code, r²SCAN single point with density of states (13 atoms, 5×5×5 k-mesh, 12×12×12 k-mesh for the density of states): 14 s on 16 vCPUs (AMD EPYC)."]}}